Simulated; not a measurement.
{"formula": "TlYbS2", "space_group": "R-3m", "property": "Raman spectrum", "method": {"name": "harmonic modes at Γ, from force constants by displacements in r²SCAN", "program": "The DFT code, with our own scripts for the modes and their symmetries", "known_error": "In our tests on 11 magnets with a gap, ten of them with a U, half of 62 measured Raman lines were met within 1.2%, and nine in ten within 3.8%."}, "notes": ["Only a few kinds of bond are examined in naming a mode's motion, so it may also stretch others.", "The magnetic order has less symmetry than the atoms, and the modes are averaged over its domains, so any splitting that it causes is left out.", "Scattering by magnons is left out.", "The k-points can move a metal's low modes far: in our tests a denser mesh raised one by half in one metal, and made a large imaginary one real in another.", "The vibrations are calculated without spin–orbit coupling, which can shift them with such heavy atoms.", "The remaining notes are on the crystal's structure and ground state.", "r²SCAN binds trivalent Yb too weakly, by about 0.6 eV for each Yb atom beyond its usual error, and divalent YbCl₂ by 0.4, in our tests against measurement. It also puts Yb's filled 4f levels too high, which narrows the gap of a compound of divalent Yb or closes it.", "Beside the open 4f shell of trivalent Ce, Eu or Yb, the gap in r²SCAN usually opens at the 4f levels, and was 4 to 8 times too narrow in our tests on five oxides.", "r²SCAN can choose the wrong magnetic order, or give one to a crystal that really has none."], "caution": "Some of these results are doubtful; see the notes after them.", "structure": {"cell": {"a": 4.004, "c": 21.864}, "sites": [["Tl", "3a", 0, 0, 0], ["Yb", "3b", 0, 0, 0.5], ["S", "6c", 0, 0, 0.2325]], "relaxed_in": "r²SCAN", "starting_structure": "a calculated one from the Materials Project"}, "values": {"lines_allowed_by_symmetry": 2, "strongest_line_cm-1": null, "strongest_line_percent_of_area": null, "strongest_line_efficiency_1e-9_per_cm_per_sr": null, "total_efficiency_1e-9_per_cm_per_sr": null, "lines": [{"frequency_cm-1": 204, "symmetry": "Eg", "kinetic_energy_and_motion": "S 100%; stretches Yb–S"}, {"frequency_cm-1": 249, "symmetry": "A1g", "kinetic_energy_and_motion": "S 100%"}], "optical_modes_by_where_symmetry_allows_them": {"Raman": "A1g + Eg", "infrared": "2A2u + 2Eu"}}, "ground_state": {"method": "r²SCAN", "program": "dft", "energy_above_hull_meV_per_atom": 8, "magnetic_order": "antiferromagnetic"}, "notes_on_the_results": {"notes": ["The lines' areas aren't calculated. The DFT code gives a magnet's only in a GGA, and in PBEsol without a U this one has no gap, or almost none.", "Its harmonic spectrum, by frozen waves, isn't settled, since shifts of the atoms by about 0.003 Å changed the energy or the moments by more than harmonic forces allow. So its stability isn't known, and the same may have spoilt the numbers here."]}, "run_times": {"this_property": ["r²SCAN finite-difference Γ-point phonons with their ground state (8 atoms, 432 k-points, spin-polarised): 20 min on 16 vCPUs (Intel Xeon).", "PBEsol single point (8 atoms, 48 k-points, spin-polarised): 8 s on 4 vCPUs (Intel Xeon).", "Together these used 5.4 vCPU-hours."]}}